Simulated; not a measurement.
{"formula": "MgIn2S4", "space_group": "P-1", "property": "Bader charges", "method": {"name": "r²SCAN+rVV10, with Bader's analysis of the density", "program": "our DFT code", "known_error": "In our tests on over 100 crystals, our DFT code's and VASP's mean charges of an element differed by 0.01 e in the median, and by about 0.3 e at most, in perchlorates, where our DFT code's match a calculation with all the electrons."}, "notes": ["Sites are numbered by element in the order of the structure's list, and are given only where an element's atoms differ by 0.05 e or more.", "A Bader charge is not an oxidation state: in a salt it's usually smaller, and in an alloy it also counts how the atoms share the space.", "Our own script averages the atoms' charges, and gives any maximum of the density on a bond between two like atoms of a non-metal or metalloid to those atoms.", "The remaining notes are on the crystal's structure and ground state.", "The gap in r²SCAN+rVV10 is typically 20 to 30% too narrow, by our tests."], "values": {"mean_charges_e": {"Mg": 1.69, "In": 1.37, "S": -1.11}, "charges_of_unlike_sites_e": {"In1": 1.34, "In2": 1.48, "In3": 1.34, "In4": 1.34, "S1": -1.19, "S2": -1.29, "S3": -1.07, "S4": -0.9, "S5": -1.07, "S6": -1.07, "S7": -1.18, "S8": -1.08}, "mean_basin_volumes_Å3": {"Mg": 6.1, "In": 17.8, "S": 31.2}}, "structure": {"cell": {"a": 6.77, "b": 7.818, "c": 12.769, "alpha": 81.12, "beta": 84.92, "gamma": 89.97}, "sites": [["Mg", "2i", 0.1328, 0.1996, 0.1997], ["Mg", "2i", 0.2493, 0.3747, 0.4985], ["In", "2i", 0.1392, 0.6997, 0.2011], ["In", "2i", 0.2401, 0.8755, 0.5002], ["In", "2i", 0.3699, 0.046, 0.8014], ["In", "2i", 0.3697, 0.5554, 0.7974], ["S", "2i", 0.0988, 0.6478, 0.3945], ["S", "2i", 0.105, 0.154, 0.3918], ["S", "2i", 0.1837, 0.7798, 0.879], ["S", "2i", 0.1865, 0.2815, 0.8785], ["S", "2i", 0.3103, 0.9723, 0.1202], ["S", "2i", 0.3121, 0.467, 0.1217], ["S", "2i", 0.3986, 0.5981, 0.6036], ["S", "2i", 0.4009, 0.1008, 0.6062]], "relaxed_in": "r²SCAN+rVV10", "starting_structure": "a calculated one from the Alexandria database"}, "ground_state": {"method": "r²SCAN+rVV10", "program": "our DFT code", "energy_above_hull_meV_per_atom": 24, "magnetic_order": "none"}, "notes_on_the_results": {"notes": ["The remaining notes are on the crystal's structure and ground state.", "The crystal lies 24 meV per atom above another structure of this formula, one from the Materials Project in space group Fd-3m."]}, "run_times": {"this_property": ["Our DFT code, r²SCAN+rVV10 single point with Bader charges (28 atoms, 60 k-points): 29 s on 16 vCPUs (AMD EPYC)."]}}